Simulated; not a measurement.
{"formula": "Ba5Mg4Ga4", "space_group": "I4/m", "property": "orbital make-up of the electronic states", "method": {"name": "r²SCAN, with Löwdin's projections of the states", "program": "our DFT code", "known_error": "In our tests on 61 crystals, our DFT code and VASP agreed within 0.05 eV on a centre and 1 point on a share nine times in ten, but another choice of orbitals often changes a share by 10 to 60% of itself, and typically moves a centre by 0.1 eV, or by 0.3 for an early metal's d and 0.7 for a metal's p."}, "notes": ["Our DFT code projects the states on free atoms' orbitals, made orthogonal by Löwdin's method, and our own script averages over energy, so counts and shares are approximate.", "A shell's centre is the mean energy of the middle 80% of its filled states, over all its element's atoms, and its marks are the means around their 10% and 90% points. Its count includes its share of the bonds, so a formally empty shell has one too.", "Energies are from the Fermi level, and states are counted down to −17 eV. A shell may have gaps between its marks, so its centre is a mean and needn't be a level. Weight in a distant band can pull a mark far out, and the centre too.", "Densities of states are of both spins, and are converged to about 5%, except beside narrow peaks and in dips. Those at the Fermi level are averaged over about 0.1 eV, so beside a steep edge they take in its tail.", "The rest of the states lies in shells that aren't named, such as most elements' outer s, or in no orbital, as between the atoms. Most metals' empty p shells aren't projected on, so their neighbours' counts and shares take in part of that weight.", "The empty d shell of Ba is projected on for the shares, and not for the counts.", "The d shell of Ba is wide enough to take in part of the neighbours' states, so its weight at the Fermi level can be too high.", "These states are calculated without spin–orbit coupling, which would split Ba 5p."], "caution": "The crystal's structure or ground state is in some doubt; see the notes after the results.", "structure": {"cell": {"a": 12.978, "c": 4.918}, "sites": [["Ba", "2a", 0, 0, 0], ["Ba", "8h", 0.2907, 0.3619, 0], ["Mg", "8h", 0.1028, 0.5656, 0], ["Ga", "8h", 0.0454, 0.2756, 0]], "relaxed_in": "r²SCAN", "starting_structure": "a calculated one from the Alexandria database"}, "values": {"filled_shells": {"Ba 5p": {"electrons_per_atom": 6.0, "centre_eV": -14.05, "lower_mark_eV": -14.6, "upper_mark_eV": -13.8}, "Ga 4s": {"electrons_per_atom": 1.7, "centre_eV": -5.69, "lower_mark_eV": -6.5, "upper_mark_eV": -3.1}, "Ga 4p": {"electrons_per_atom": 3.5, "centre_eV": -1.15, "lower_mark_eV": -3.5, "upper_mark_eV": -0.2}}, "states_at_the_fermi_level_per_eV_per_atom": 0.72, "mean_states_per_eV_per_atom_in_ranges_from_the_fermi_level": {"−1.5 to 0 eV": 0.71, "−0.3 to 0 eV": 0.82, "0 to 0.3 eV": 0.58, "0 to 1.5 eV": 0.66}, "shares_at_the_fermi_level_percent": {"Ga 4p": 49, "Ba 5d": 40, "Ga 4s": 1, "the rest": 10}, "states_at_the_fermi_level_per_eV_per_atom_of_its_element": {"Ba 5d": 0.76, "Ga 4s": 0.02, "Ga 4p": 1.14}}, "ground_state": {"method": "r²SCAN", "program": "our DFT code", "energy_above_hull_meV_per_atom": 46, "magnetic_order": "ferromagnetic", "kind_of_order_is_decided_in_this_method": false}, "notes_on_the_results": {"notes": ["Within 1.5 eV of the Fermi level the density of states, per eV and atom and averaged over about 0.1 eV, is highest (1.02) at −0.35 eV. It stays above half of that from −1.33 to +0.23 eV. Within 1.5 eV of the Fermi level it is lowest (0.35) at the lower end of that range.", "The remaining notes are on the crystal's structure and ground state.", "The magnetic order is undecided, since a rougher run with opposed spins, which are slight within the atomic spheres, ended near or below parallel spins and wasn't followed up. DFT often gives a metal weak moments that the real one lacks, so this one's may not be real."]}, "run_times": {"this_property": ["Our DFT code, r²SCAN single point with density of states, 2 runs (13 atoms, 8×8×8 k-mesh, 14×14×14 k-mesh for the density of states, spin-polarised): 4.6 to 6.2 min each on 16 vCPUs (Intel Xeon).", "Of these, the runs added for the analysis of the shells (methods run: r²SCAN) used 74 vCPU-minutes.", "Of these, the runs added for the analysis of the Fermi level (methods run: r²SCAN) used 1.7 vCPU-hours.", "A calculation may also rest on runs that weren't added for it."]}}